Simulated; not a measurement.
{"formula": "Sr2B2O5", "space_group": "P2_1/c", "property": "lattice thermal conductivity", "of": {"temperature_K": 600}, "method": {"name": "the phonons' Boltzmann equation with three-phonon, four-phonon and isotope scattering, and wave-like tunnelling between branches, on forces from r²SCAN", "program": "The DFT code, phono3py 4.13 and FourPhonon 1.3, with our own scripts for the force constants", "known_error": "In our test of r²SCAN near 300 K on 7 crystals with such strongly damped phonons, it was typically a factor of 1.4 from the measured value, and mostly too low."}, "notes": ["The conductivity is a mean over directions, for the perfect lattice as it is at 0 K, whether or not that survives to this temperature.", "The force constants were fitted to the forces in 70 randomly displaced supercells, with Born charges found by perturbation theory with r²SCAN.", "The strongest bonds set the cubic forces' share, which says little of a loosely held atom.", "The carriers' medians are weighted by the heat that each mode carries, and that of the free path needn't be the product of the other two. These medians follow whichever modes still carry the heat, so more scattering can raise them.", "Branches are counted from the lowest at each wavevector.", "The phonons' mesh has 135 wavevectors, and a listed mode's share of the heat is that of all its equivalent wavevectors together. The modes nearest Γ also stand for the longer waves that the mesh misses, so their shares, and those of the lowest frequencies, depend on the mesh. The four-phonon rates are sampled at random, so the lifetime and share of a mode that is scattered mostly that way can be far off.", "Tunnelling between branches is in the conductivity, and is left out of the shares of the heat and of the medians.", "The grains' walls are taken to scatter every phonon. The values by axis within one grain have the bulk crystal's tunnelling.", "An element's sites are numbered in the order in which the structure lists them.", "Wavevectors q are in the reciprocal axes of the conventional cell.", "The remaining notes are on the crystal's structure and ground state.", "The gap in r²SCAN is typically 20 to 30% too narrow, by our tests."], "caution": "Some of these results are doubtful; see the notes after them.", "structure": {"cell": {"a": 7.768, "b": 5.337, "c": 11.877, "beta": 92.86}, "sites": [["Sr", "4e", 0.1186, 0.0459, 0.368], ["Sr", "4e", 0.376, 0.5883, 0.1604], ["B", "4e", 0.1602, 0.0451, 0.0837], ["B", "4e", 0.34, 0.5695, 0.4046], ["O", "4e", 0.0989, 0.5963, 0.6682], ["O", "4e", 0.1461, 0.2029, 0.5718], ["O", "4e", 0.2521, 0.6044, 0.5055], ["O", "4e", 0.3568, 0.1542, 0.8534], ["O", "4e", 0.3932, 0.7133, 0.8577]], "relaxed_in": "r²SCAN", "starting_structure": "a measured one from the Crystallography Open Database"}, "values": {"conductivity_W_per_m_K": 1.3, "conductivity_by_axis_W_per_m_K": {"a": 1.4, "b": 1.4, "c": 1.2}, "principal_conductivities_W_per_m_K": [1.0, 1.4, 1.6], "isotopically_pure_conductivity_W_per_m_K": 1.4, "conductivity_in_100_nm_grains_W_per_m_K": 1.2, "conductivity_by_axis_within_one_100_nm_grain_W_per_m_K": {"a": 1.3, "b": 1.3, "c": 1.1}, "frequency_below_which_heat_is_carried_in_100_nm_grains_cm-1": {"50%": 49, "90%": 160}, "percent_of_heat_by_the_lowest_three_branches_in_100_nm_grains": 66, "lattice_thermal_diffusivity_mm2_per_s": 0.52, "isochoric_heat_capacity_MJ_per_m3_K": 2.59, "heat_carriers": {"median_free_path_nm": 10, "median_speed_km_per_s": 2.8, "median_lifetime_ps": 3.7, "percent_of_heat_capacity_that_carries_half_the_heat": 0.47}, "frequency_below_which_heat_is_carried_cm-1": {"50%": 45, "90%": 138}, "percent_of_heat_by_frequency_cm-1": {"0 to 50": 58, "50 to 100": 27, "100 to 150": 6, "150 to 200": 3, "200 to 250": 1, "250 to 300": 1, "over 300": 4}, "percent_of_heat_by_branch": {"1": 29, "2": 28, "3": 14, "4": 3, "5": 5, "6": 1, "7 to 108": 20}, "modes_that_carry_the_most_heat": [{"branch": 3, "at": "q = (1/5, 0, 0)", "equivalent_wavevectors": 2, "frequency_cm-1": 45, "speed_km_per_s": 5.1, "lifetime_ps": 8.5, "percent_of_heat": 6.4}, {"branch": 2, "at": "q = (1/5, 1/9, 0)", "equivalent_wavevectors": 4, "frequency_cm-1": 32, "speed_km_per_s": 2.8, "lifetime_ps": 14, "percent_of_heat": 5.2}, {"branch": 1, "at": "q = (1/5, 0, 0)", "equivalent_wavevectors": 2, "frequency_cm-1": 25, "speed_km_per_s": 3.5, "lifetime_ps": 12, "percent_of_heat": 4.5}, {"branch": 2, "at": "q = (0, 0, 1/3)", "equivalent_wavevectors": 2, "frequency_cm-1": 24, "speed_km_per_s": 3.0, "lifetime_ps": 12, "percent_of_heat": 3.6}, {"branch": 1, "at": "q = (0, 1/9, 1/3)", "equivalent_wavevectors": 4, "frequency_cm-1": 31, "speed_km_per_s": 2.8, "lifetime_ps": 7.8, "percent_of_heat": 3.2}, {"branch": 3, "at": "q = (0, 1/9, 0)", "equivalent_wavevectors": 2, "frequency_cm-1": 45, "speed_km_per_s": 6.0, "lifetime_ps": 4.1, "percent_of_heat": 3.1}, {"branch": 1, "at": "q = (1/5, 1/9, 0)", "equivalent_wavevectors": 4, "frequency_cm-1": 30, "speed_km_per_s": 3.0, "lifetime_ps": 6.6, "percent_of_heat": 2.8}, {"branch": 2, "at": "q = (0, 1/9, 0)", "equivalent_wavevectors": 2, "frequency_cm-1": 23, "speed_km_per_s": 3.3, "lifetime_ps": 12, "percent_of_heat": 2.6}], "heat_capacity_weighted_anharmonic_linewidth_percent_of_frequency": 6.6, "that_linewidth_without_four_phonon_scattering_percent": 4.1, "cubic_forces_at_classical_thermal_displacements_percent_of_harmonic": 20, "four_phonon_percent_of_heat_carrying_phonons_scattering": 25, "tunnelling_percent_of_conductivity": 39}, "ground_state": {"method": "r²SCAN", "program": "dft", "energy_above_hull_meV_per_atom": 3, "magnetic_order": "none"}, "notes_on_the_results": {"notes": ["The direction of the lowest principal value lies 33° from the normal to a and b.", "The conductivity would be 24% higher without four-phonon scattering, and unchanged in the relaxation-time approximation.", "Our own correction for the longest sound waves, which phono3py's mesh samples poorly, gives 12% of the conductivity.", "Tunnelling isn't calculated again for the mean values without four-phonon scattering, with one isotope of each element and in grains, but is held at 0.52 W/(m K).", "By the fitted force constants, the lowest optical mode at Γ is 62 cm⁻¹, moving the atoms mostly along b, with 72% of its kinetic energy on Sr (40% on Sr1 and 32% on Sr2) and 25% on O; and the lowest mode of the waves that double the cell, at q = (0, 0, 1/2), is 33 cm⁻¹, with 67% of its kinetic energy on Sr (36% on Sr1 and 31% on Sr2) and 27% on O. Under 40 cm⁻¹ the fit can be off by tens of cm⁻¹, and can hide a weak instability.", "At 600 K its phonons are strongly damped. Heat then also shifts their frequencies, which is left out, and can change the value by a third or more.", "A separate calculation of its harmonic spectrum, by frozen waves, found no imaginary mode at its own wavevectors.", "The remaining notes are on the crystal's structure and ground state.", "Learned potentials relaxed some other structures of this formula and put them higher, and DFT didn't calculate them, so one may still be lower."]}, "run_times": {"this_property": ["Drawing of randomly displaced supercells: 3 s on 4 vCPUs (AMD EPYC).", "r²SCAN single point, 74 runs: from 9 s (108 atoms, 2 k-points) to 79 s (180 atoms, 6 k-points) on 16 vCPUs (AMD EPYC), summing to 26 min.", "r²SCAN DFPT permittivity and Born charges with their ground state (36 atoms, 24 k-points, further k-points of its own for the field's response): 32 s on 16 vCPUs (AMD EPYC).", "phono3py and FourPhonon, phonon Boltzmann transport with three-phonon scattering and randomly sampled four-phonon processes, after a fit of force constants to given forces (36 atoms, 135 three-phonon q-points): 10 min on 16 vCPUs (Intel Xeon).", "Together these used 9.9 vCPU-hours."]}}